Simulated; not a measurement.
{"property": "formation energy and charge levels of a defect in a 2D semiconductor or insulator", "host": "monolayer WS₂ (2H)", "formula": "WS2", "defect": "La on a site of W", "symbol": "La_W", "series": ["Atoms on a site of W, in monolayer WS₂, with what is put in changing", "Monolayers with La on the site of a cation, with the host changing"], "method": "Plane-wave PAW DFT in our DFT code, on a free-standing monolayer that repeats only in its plane, with no symmetry and no vibrations. r²SCAN+rVV10 made 67 rough relaxations in a cell of 48 sites at one k-point, from different sites, remade bonds, random moves and net spins, and from the lowest neutral shapes among 120 relaxations in the learned potential PET-MAD and in another. r²SCAN+rVV10 relaxed the lowest few at each charge in the main cell of 108 sites at Γ, and HSE06, which has no dispersion here, relaxed the lowest few of those, and each charge's shape at the next. r²SCAN+rVV10 also tried HSE06's lowest. rev-vdW-DF2 relaxed only r²SCAN+rVV10's lowest, or failing that HSE06's. Each of these three functionals has its own lattice, which is held. Forces were brought under 0.025 eV/Å. The charges from −2 to +2 were tried. The screened hybrid is a single point on HSE06's structure. It is r²SCAN with a share of exact exchange that follows the sheet's calculated screening, from 7% at short range to 100% at long range. Spin–orbit coupling is only in the values that name it, which are single points with any moment along the normal. Each listed charge's lowest state in the main cell was tested by our DFT code's search for lower electronic states. A charged cell is corrected to a lone defect by our own form of the dielectric-slab correction (after Komsa and others, Phys. Rev. X 4, 031044), with r²SCAN+rVV10's static polarisabilities and the far atoms' potentials.", "lab_check_and_known_error": "This kind missed its lab check for levels, sites and ionisation energies, and passed it for the type of doping. The levels were measured by tunnelling in Mo and W dichalcogenides on substrates, while these sheets are free, and are themselves uncertain by 0.1 to 0.35 eV. With spin–orbit shifts added, HSE06's one-electron levels missed 21 measured depths by 0.30 eV on average (14% of the gap, against a mark of 10%), mostly by being shallower, and ordered 87% of clearly different pairs rightly. Its charge transition levels missed 12 by 0.29 eV (15%), the screened hybrid's by 0.27 (14%), and both ordered only 55% rightly. HSE06 had the measured type of doping in 24 of 26 cases, and the site, shape or spin in 10 of 14, some of them measured on thicker crystals, and two hosts' ionisation energies missed by 3% on average. Before doubtful measurements were set aside those were 25 of 29, 10 of 15 and, for three hosts, 6%. No formation energy was checked against a measurement. In r²SCAN+rVV10, and mostly in Mo and W dichalcogenides, a cell about twice as large moved formation energies and levels by 0.02 eV on average (under 1% of the mean energy or gap), though a shallow carrier's can move by 0.2. In that functional VASP repeated 49 formation energies to 0.02 eV on average (0.7% of their mean size), and 99 levels to under 0.01 eV (0.3% of the gap). In 59 cases from across this kind, a search with three times the starts found an HSE06 state that was over 0.1 eV lower (4% of a typical gap) at 10 of 195 charges, by up to 0.85 eV, though at none in a Mo or W dichalcogenide.", "definitions": "A defect counts as named while its guests stay near their sites and no other atom leaves its own by most of a bond. Other defects of the same atoms, such as swaps, weren't searched in full. Charge transition levels are thermodynamic, between the lowest shapes and spins found at each charge, and include the weakly screened energy of charging a sheet in vacuum. Of the band gaps, only the screened hybrid's and G₀W₀'s have that energy too, so a level just beyond another method's edge (a negative depth) can be inside a free sheet's gap. The screened hybrid's depths can be a few tenths of an eV too large, as its gap is mostly wider than G₀W₀'s and lacks spin–orbit coupling. A substrate or a dielectric would narrow the gap, and make donors and acceptors shallower. A carrier spreads over the cell if its mean weight on the outer half of the atoms is over 60% of that on all. A charge that is only such a carrier isn't counted, and a method that doesn't hold a charge has no value for its levels. A defect that is positive at mid-gap acts as a donor, and one that is negative as an acceptor, while a neutral one may still be a deep trap. There two charges are given where a level lies within 0.1 eV, and a neutral defect's spread carrier counts as given up. The screening length is 2π times the in-plane polarisability. One-electron levels are Kohn–Sham eigenvalues above that method's valence band, aligned by the far atoms with no charge correction. They're among the ten bands on either side of the last filled one, less those that spread over the cell. Without spin or spin–orbit coupling each holds two electrons. HSE06's solid reservoirs have r²SCAN+rVV10's cells, which are scaled to its own minimum unless they hold layers, chains or molecules. In a limit that is rich in one of the host's elements, the monolayer sets the other's, and no further compound is considered. A method in which the monolayer is unstable against its elements has no such limits. Heights count from the bent sheet, and nearest atoms are in Å from the defect's middle, with z along the normal. Moments are Hirshfeld's. A small v is a vacancy.", "notes": ["La_W(+1) has another spin within 0.05 eV in HSE06, so its spin is undecided.", "La_W(+1) ended with other moments in r²SCAN+rVV10 with spin–orbit coupling than it started with.", "La_W(0) has another spin within 0.05 eV in HSE06, so its spin is undecided.", "La_W(-1) has opposed moments in HSE06, which favours them, so it may be a broken-symmetry stand-in for the true spin state. Its largest moment is 0.3 μB there, and 0.2 in r²SCAN+rVV10.", "In HSE06 the level to the charge +2 lies well inside the valence band, and isn't listed.", "The charge -3 wasn't tried, and may be stable too.", "In HSE06 the charge +1 is stable over less than 0.15 eV, which is within the method's error."], "host_values": {"lattice_constants_Å": {"HSE06": [3.159], "r²SCAN+rVV10": [3.17], "rev-vdW-DF2": [3.173]}, "bonds_in_HSE06_Å": {"W–S": [2.4]}, "band_gap_eV": {"HSE06": 2.36, "screened hybrid": 2.93, "r²SCAN+rVV10": 1.97, "rev-vdW-DF2": 1.86, "r²SCAN+rVV10 with spin–orbit coupling": 1.71, "G₀W₀ from r²SCAN, on HSE06's structure": 2.7}, "valence_band_from_the_vacuum_eV": {"HSE06": -6.11, "screened hybrid": -6.43, "r²SCAN+rVV10": -5.95, "rev-vdW-DF2": -5.93, "r²SCAN+rVV10 with spin–orbit coupling": -5.72}, "static_screening_length_in_r²SCAN+rVV10_Å": 37.7, "formation_energy_eV_per_formula_unit": {"HSE06": -2.74, "r²SCAN+rVV10": -2.55, "rev-vdW-DF2": -2.49}}, "formation_energy_when_neutral_eV": {"from double-hcp La and bcc W": {"HSE06": 2.74, "r²SCAN+rVV10": 2.33, "rev-vdW-DF2": 2.44}, "on the two limits": "They are lower bounds, since a guest's own compounds with the host's elements may form first, which can raise them by several eV.", "W-rich, with La from double-hcp La": {"HSE06": 2.74, "r²SCAN+rVV10": 2.33, "rev-vdW-DF2": 2.44}, "S-rich, with La from double-hcp La": {"HSE06": 0.0, "r²SCAN+rVV10": -0.22, "rev-vdW-DF2": -0.05}}, "charge_with_the_Fermi_level_at_mid_gap": {"HSE06": "-1", "screened hybrid": "0 or -1", "r²SCAN+rVV10": "-1", "rev-vdW-DF2": "-1"}, "charges_stable_within_the_gap": {"HSE06": [1, 0, -1, -2], "screened hybrid": [1, 0, -1, -2]}, "charge_transition_levels": [{"transition": "(+1/0)", "from_the_vacuum_eV": {"HSE06": -6.09, "screened hybrid": -6.09, "r²SCAN+rVV10": -6.03, "rev-vdW-DF2": -6.03, "r²SCAN+rVV10 with spin–orbit coupling": -5.95}, "above_the_valence_band_eV": {"HSE06": 0.03, "screened hybrid": 0.34, "r²SCAN+rVV10": -0.08, "rev-vdW-DF2": -0.1, "r²SCAN+rVV10 with spin–orbit coupling": -0.23}, "below_the_conduction_band_eV": {"HSE06": 2.34, "screened hybrid": 2.59, "r²SCAN+rVV10": 2.05, "rev-vdW-DF2": 1.97, "r²SCAN+rVV10 with spin–orbit coupling": 1.94}}, {"transition": "(0/-1)", "from_the_vacuum_eV": {"HSE06": -5.04, "screened hybrid": -5.05, "r²SCAN+rVV10": -5.07, "rev-vdW-DF2": -5.21, "r²SCAN+rVV10 with spin–orbit coupling": -5.02}, "above_the_valence_band_eV": {"HSE06": 1.08, "screened hybrid": 1.39, "r²SCAN+rVV10": 0.89, "rev-vdW-DF2": 0.72, "r²SCAN+rVV10 with spin–orbit coupling": 0.7}, "below_the_conduction_band_eV": {"HSE06": 1.28, "screened hybrid": 1.54, "r²SCAN+rVV10": 1.09, "rev-vdW-DF2": 1.14, "r²SCAN+rVV10 with spin–orbit coupling": 1.01}}, {"transition": "(-1/-2)", "from_the_vacuum_eV": {"HSE06": -4.06, "screened hybrid": -4.08, "r²SCAN+rVV10": -4.05, "rev-vdW-DF2": -4.09, "r²SCAN+rVV10 with spin–orbit coupling": -4.04}, "above_the_valence_band_eV": {"HSE06": 2.05, "screened hybrid": 2.35, "r²SCAN+rVV10": 1.9, "rev-vdW-DF2": 1.84, "r²SCAN+rVV10 with spin–orbit coupling": 1.68}, "below_the_conduction_band_eV": {"HSE06": 0.31, "screened hybrid": 0.57, "r²SCAN+rVV10": 0.07, "rev-vdW-DF2": 0.03, "r²SCAN+rVV10 with spin–orbit coupling": 0.03}}], "agreement_of_the_methods": "HSE06, r²SCAN+rVV10 and rev-vdW-DF2 agree on the sign of the formation energy from the elements, and span 0.41 eV, or 15% of the largest. HSE06, screened hybrid, r²SCAN+rVV10 and rev-vdW-DF2 agree on its charge at mid-gap, though a level lies close to there. From the vacuum, the 4 functionals' (+1/0) levels span 0.06 eV, or 3% of HSE06's gap. From the vacuum, the 4 functionals' (0/-1) levels span 0.17 eV, or 7% of HSE06's gap. From the vacuum, the 4 functionals' (-1/-2) levels span 0.04 eV, or 2% of HSE06's gap.", "states": [{"charge": 1, "method": "HSE06", "net_spin_μB": 2, "structure": "One La lies 0.56 Å along the normal from a site of W, with 6 S at 2.65 (×3) and 2.82 (×3) Å and 6 W at 3.39 Å. The sheet bends by 0.2 Å across the cell.", "largest_moments_μB": ["W 0.23", "W 0.23", "W 0.22", "W 0.22", "W 0.21", "W 0.21", "La 0.14"], "Bader_charges_e": ["La +1.67"], "one_electron_levels_in_the_gap_eV": {"HSE06": ["0.11 (×2): up, filled, 65% on W, 32% on S", "0.64: up, empty, 47% on S, 46% on W, 8% on La", "1.77: up, empty, 69% on W, 28% on S", "0.77 (×2): down, empty, 62% on W, 32% on S, 6% on La", "1.11: down, empty, 50% on W, 42% on S, 8% on La", "2.25: down, empty, 72% on W, 26% on S"], "r²SCAN+rVV10 with spin–orbit coupling": ["0.23 (×2): empty", "0.46 (×2): empty", "1.43 (×2): empty"]}, "charge_correction_eV": 0.78, "nearest_atoms": ["La 0.00 0.00 -0.74", "S 0.00 1.97 1.28", "S -1.71 -0.98 1.28", "S 1.70 -0.98 1.28", "S 2.07 -1.19 -1.88", "S -0.01 2.39 -1.88", "S -2.07 -1.19 -1.88", "W 1.60 2.93 -0.17", "W -1.74 -2.85 -0.16", "W -3.34 -0.08 -0.16", "W -1.60 2.93 -0.16", "W 1.73 -2.85 -0.16", "W 3.33 -0.08 -0.16"], "next_states_found": [{"higher_by_eV": {"HSE06": 0.01}, "net_spin_μB": 0, "structure": "One La lies 0.59 Å along the normal from a site of W, with 7 S at 2.65 (×3), 2.83 (×3) and 3.71 Å and 6 W at 3.38 (×4) and 3.40 (×2) Å. The sheet bends by 0.2 Å across the cell. Its moments are opposed (a broken-symmetry state), so this isn't a true gap between multiplets."}, {"higher_by_eV": {"HSE06": 0.15}, "net_spin_μB": 0, "structure": "One La lies 0.69 Å along the normal and 0.10 Å sideways from a site of W, with 7 S at 2.63 (×2), 2.65, 2.85 (×3) and 3.54 Å and 6 W at 3.36 (×2) and 3.42 (×4) Å. The sheet bends by 0.2 Å across the cell."}]}, {"charge": 0, "method": "HSE06", "net_spin_μB": 1, "structure": "One La lies 0.25 Å along the normal from a site of W, with 6 S at 2.68 (×3) and 2.75 (×3) Å and 6 W at 3.33 (×4) and 3.35 (×2) Å.", "largest_moments_μB": ["W 0.31", "W 0.31", "W 0.30", "W 0.30", "W -0.28", "W -0.28", "La 0.09"], "Bader_charges_e": ["La +1.63"], "one_electron_levels_in_the_gap_eV": {"HSE06": ["0.18: up, filled, 58% on W, 37% on S, 5% on La", "1.04: up, empty, 54% on W, 38% on S, 8% on La", "2.01: up, empty, 67% on W, 31% on S", "0.14: down, filled, 63% on W, 33% on S", "0.93: down, empty, 63% on W, 31% on S, 6% on La", "1.18: down, empty, 51% on W, 40% on S, 9% on La", "2.24: down, empty, 67% on W, 30% on S"], "r²SCAN+rVV10 with spin–orbit coupling": ["0.00: filled", "0.11: filled", "0.39: empty", "0.47: empty", "0.57: empty", "1.44: empty", "1.60: empty"]}, "nearest_atoms": ["La 0.00 0.00 -0.34", "S -0.02 2.07 1.47", "S -1.81 -1.02 1.47", "S 1.79 -1.03 1.48", "S 1.96 -1.13 -1.77", "S -1.98 -1.11 -1.76", "S -0.03 2.27 -1.76", "W -1.74 -2.83 -0.08", "W 1.58 2.92 -0.08", "W -1.63 2.92 -0.08", "W -3.34 -0.05 -0.08", "W 1.72 -2.84 -0.08", "W 3.32 -0.06 -0.08"], "next_states_found": [{"higher_by_eV": {"HSE06": 0.04}, "net_spin_μB": 3, "structure": "One La lies on a site of W, with 6 S at 2.72 Å and 6 W at 3.32 Å."}]}, {"charge": -1, "method": "HSE06", "net_spin_μB": 0, "structure": "One La lies on a site of W, with 6 S at 2.70 Å and 6 W at 3.31 Å.", "largest_moments_μB": ["W 0.29", "W -0.29", "W 0.21", "W -0.20", "W -0.07", "W 0.07"], "Bader_charges_e": ["La +1.61"], "one_electron_levels_in_the_gap_eV": {"HSE06": ["0.24: up, filled, 64% on W, 32% on S", "0.47: up, filled, 61% on W, 32% on S, 6% on La", "1.14: up, empty, 51% on W, 40% on S, 9% on La", "2.29: up, empty, 67% on W, 31% on S", "0.23: down, filled, 64% on W, 32% on S", "0.47: down, filled, 61% on W, 32% on S, 6% on La", "1.14: down, empty, 51% on W, 40% on S, 9% on La", "2.29: down, empty, 67% on W, 31% on S"], "r²SCAN+rVV10 with spin–orbit coupling": ["0.07 (×2): filled", "0.29 (×2): filled", "0.56 (×2): empty", "1.66: empty"]}, "charge_correction_eV": 0.78, "nearest_atoms": ["La 0.00 0.00 -0.01", "S -1.87 -1.09 1.61", "S 1.87 -1.09 1.61", "S 1.87 -1.09 -1.62", "S -1.87 -1.09 -1.62", "S 0.00 2.18 -1.63", "S 0.00 2.17 1.62", "W 1.68 -2.85 0.00", "W -1.68 -2.85 0.00", "W 3.31 -0.08 0.00", "W -3.32 -0.09 0.00", "W 1.60 2.91 0.00", "W -1.60 2.91 0.00"], "next_states_found": [{"higher_by_eV": {"HSE06": 0.07}, "net_spin_μB": 2, "structure": "One La lies on a site of W, with 6 S at 2.71 Å and 6 W at 3.31 (×4) and 3.32 (×2) Å."}]}, {"charge": -2, "method": "HSE06", "net_spin_μB": 1, "structure": "One La lies on a site of W, with 6 S at 2.70 Å and 6 W at 3.30 Å.", "largest_moments_μB": ["La 0.11", "W 0.10", "W 0.10", "W 0.09", "W 0.09", "W 0.08", "W 0.08"], "Bader_charges_e": ["La +1.58"], "one_electron_levels_in_the_gap_eV": {"HSE06": ["0.42 (×2): up, filled, 65% on W, 30% on S, 5% on La", "0.72: up, filled, 46% on W, 45% on S, 9% on La", "0.64 (×2): down, filled, 64% on W, 30% on S, 6% on La", "1.27: down, empty, 46% on W, 45% on S, 8% on La"], "r²SCAN+rVV10 with spin–orbit coupling": ["0.17: filled", "0.35 (×2): filled", "0.51 (×2): filled", "0.77: empty"]}, "charge_correction_eV": 3.16, "nearest_atoms": ["La 0.00 0.00 -0.01", "S 1.86 -1.07 1.63", "S 0.00 2.15 1.63", "S -1.87 -1.08 1.63", "S 1.87 -1.08 -1.64", "S 0.00 2.16 -1.63", "S -1.87 -1.08 -1.64", "W 1.69 -2.83 0.00", "W 3.30 -0.05 0.00", "W 1.61 2.88 0.00", "W -1.69 -2.83 0.00", "W -3.30 -0.05 0.00", "W -1.61 2.89 0.00"]}], "run_times": ["r²SCAN+rVV10 single point in our DFT code (48 atoms): 13 s on 4 vCPUs (AMD EPYC).", "r²SCAN+rVV10 rough relaxations of the search, up to eight in turn, in our DFT code, 18 runs (48 atoms): 35 to 2,225 s each on 4 vCPUs (AMD EPYC, Intel Xeon).", "relaxations with a learned potential, and not DFT (48 atoms): 3 s on one shared H100.", "relaxations with the learned potential PET-MAD, and not DFT (48 atoms): 119 s on 16 vCPUs (AMD EPYC).", "r²SCAN+rVV10 single point in our DFT code, 7 runs (108 atoms): 21 to 348 s each on 16 vCPUs (AMD EPYC, Intel Xeon).", "r²SCAN+rVV10 relaxation in our DFT code, 10 runs (108 atoms): 80 to 267 s each on 16 vCPUs (AMD EPYC, AMD EPYC 9755, Intel Xeon).", "HSE06 single point in our DFT code (108 atoms): 15 s on one H200.", "HSE06 relaxation in our DFT code, 14 runs (108 atoms): 15 to 30 s each on one H100.", "HSE06 search for a lower electronic state in our DFT code, 5 runs (108 atoms): 32 to 48 s each on one H100.", "r²SCAN+rVV10 search for a lower electronic state in our DFT code, 5 runs (108 atoms): 325 to 708 s each on 16 vCPUs (Intel Xeon).", "screened hybrid single point in our DFT code (108 atoms): 20 s on one H200.", "screened hybrid single point with a search for a lower electronic state in our DFT code, 5 runs (108 atoms): 69 to 92 s each on one H100.", "rev-vdW-DF2 single point in our DFT code (108 atoms): 19 s on 16 vCPUs (AMD EPYC).", "rev-vdW-DF2 relaxation with a search for a lower electronic state in our DFT code, 5 runs (108 atoms): 106 to 588 s each on 16 vCPUs (AMD EPYC, Intel Xeon).", "r²SCAN+rVV10 spin–orbit single point in our DFT code (108 atoms): 9 s on one H200.", "r²SCAN+rVV10 spin–orbit single point with a search for a lower electronic state in our DFT code, 5 runs (108 atoms): 31 to 132 s each on one H100."]}